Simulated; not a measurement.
{"formula": "Mg12RuIn6", "space_group": "R-3", "property": "Mössbauer parameters", "of": {"nucleus": "99Ru"}, "method": {"name": "r²SCAN", "program": "dft", "known_error": "In our tests its isomer shifts missed 11 measured ones by 0.06 mm/s on average, of a range of 1.9."}, "notes": ["The parameters are for atoms at rest. Velocities are for the γ ray of 89.4 keV. The coupling is eQVzz, for the excited level's tabulated quadrupole moment Q of +231 mb (Stone, IAEA, INDC(NDS)-0833, 2021).", "The isomer shift is against Ru metal, from the density at the nucleus by a straight line that is fitted to the measured shifts of 11 sites. Four of those are complex ions, which we calculated in salts of our own choice. We haven't compared this nucleus's calculated couplings with measured ones.", "Spin–orbit coupling is left out, which can move the gradients at and beside In. In our tests it moved some heavy elements' by next to nothing, and Bi's in Bi₂Se₃ by over half."], "values": {"sites": {"Ru": {"isomer_shift_mm_per_s": -0.71, "quadrupole_coupling_mm_per_s": -0.21, "Vzz_1e21_V_per_m2": -2.65, "asymmetry": 0, "Vzz_axis": "along c"}}}, "structure": {"cell": {"a": 10.532, "c": 12.935}, "sites": [["Mg", "18f", 0.0366, 0.1787, 0.8234], ["Mg", "18f", 0.0618, 0.8533, 0.4092], ["Ru", "3a", 0, 0, 0], ["In", "18f", 0.0301, 0.4321, 0.7094]], "relaxed_in": "r²SCAN", "starting_structure": "a calculated one from the Alexandria database"}, "ground_state": {"method": "r²SCAN", "program": "dft", "energy_above_hull_meV_per_atom": 47, "magnetic_order": "none"}, "notes_on_the_results": {"notes": ["By Löwdin's projections, Ru's d orbitals hold 7.93 electrons, and dxy + dx²−y² − (dxz + dyz)/2 − dz² is −0.22, with z along the axis of Vzz. These counts move charge from anions to cations, so they compare only between sites with like neighbours, and to about 0.03 electron. A positive imbalance makes Vzz more positive, but uneven p orbitals, which aren't counted, often outweigh it."]}, "run_times": {"this_property": ["r²SCAN single point with electric field gradients, 2 runs (19 atoms): 9 s (250 k-points) and 31 s (432 k-points) on 16 vCPUs.", "r²SCAN single point (19 atoms, 250 k-points): 25 s on 16 vCPUs (Intel Xeon).", "Together these used 17 vCPU-minutes."]}}